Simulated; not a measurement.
{"formula": "TlGaCl4", "space_group": "Pnma", "property": "refractive index and optical absorption", "method": {"name": "r²SCAN+rVV10 by independent particles, moved to HSE06's gap, without excitons, local fields, phonons or spin–orbit coupling", "program": "dft", "known_error": "In our tests on 54 crystals with direct gaps over 1.2 eV, it missed the refractive index measured below the gap by 3% on average, while Abbe numbers were about a quarter too high, and absorption near the edge was often only half the measured."}, "notes": ["If p, d or f levels of Tl form a band edge, spin–orbit coupling mixes them, which can brighten a weak or forbidden transition, though not one that parity forbids, and can shrink the spread between polarisations.", "The onsets share the error of HSE06's gap. In our tests on ten halides of Tl or Pb, HSE06 without spin–orbit coupling missed the measured gap by 0.3 eV on average, either way.", "In our tests on five halides of Tl or Pb, HSE06's gap with the coupling was 0.4 to 1.0 eV narrower than the measured one.", "The remaining notes are on the crystal's structure and ground state.", "Without spin–orbit coupling, the gap in r²SCAN+rVV10 of a halide of Tl or Pb is typically about 10% too narrow.", "With spin–orbit coupling a gap in r²SCAN+rVV10 is usually too narrow, so it needn't be nearer the real one than the gap without."], "caution": "Some of these results are doubtful; see the notes after them.", "values": {"refractive_index_at_long_wavelengths": 1.82, "electronic_permittivity": 3.3, "refractive_index_at_589_nm": 1.85, "refractive_index_at_589_nm_by_polarisation": {"along a": 1.88, "along b": 1.83, "along c": 1.84}, "birefringence_at_long_wavelengths": 0.044, "birefringence_at_589_nm": 0.048, "abbe_number": 33, "onset_of_direct_absorption_at_1_per_μm_eV": 5.58, "onset_above_band_gap_eV": 0.16, "onset_of_direct_absorption_at_10_per_μm_eV": 5.89, "direct_absorption_at_589_nm_per_μm": 0, "efficiency_of_an_ideal_solar_cell_0.5_μm_thick_by_direct_absorption_percent": 0.0}, "structure": {"cell": {"a": 10.564, "b": 6.959, "c": 9.275}, "sites": [["Tl", "4c", 0.1923, 0.25, 0.2113], ["Ga", "4c", 0.066, 0.25, 0.6869], ["Cl", "4c", 0.2409, 0.25, 0.5625], ["Cl", "4c", 0.3971, 0.25, 0.9471], ["Cl", "8d", 0.0675, -0.0016, 0.8275]], "relaxed_in": "r²SCAN+rVV10", "starting_structure": "a calculated one from the Materials Project"}, "ground_state": {"method": "r²SCAN+rVV10", "program": "dft", "energy_above_hull_meV_per_atom": 0, "magnetic_order": "none"}, "notes_on_the_results": {"notes": ["Every transition is moved up by 0.75 eV, which makes the least direct gap 5.43 eV, as in HSE06. That is also its band gap.", "The transition across r²SCAN+rVV10's least direct gap, at Γ, is forbidden or nearly so: its Kane energy 2|p|²/m is under 0.01 eV. The first transition at that point whose mean Kane energy is 1 eV or more lies 0.70 eV higher.", "Some polarisation reaches 1 per μm at 5.52 eV, and at 5.85 eV all of them do, a spread of 0.34 eV. By axis, it is first reached at 5.52 eV along a, 5.85 eV along b and 5.61 eV along c.", "Up to 12 eV, the mean ε₂, smoothed, has peaks of 5.4 at 7.6 eV and 4.3 at 9.8 eV.", "Spin–orbit coupling, which is left out, narrows the least direct gap by 0.25 eV, and may move the onsets by as much."]}, "run_times": {"this_property": ["HSE06 single point with band energies (24 atoms, 12 k-points, bands at 7 k-points): 34 s on 32 vCPUs (AMD EPYC).", "r²SCAN+rVV10 single point with independent-particle optics, 2 runs (24 atoms, 24 k-points): 44 s (1 k-point for the optics, 67 empty bands) and 11 min (121 empty bands) on 4 vCPUs (AMD EPYC).", "Together these used 66 vCPU-minutes."]}}